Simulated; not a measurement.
{"formula": "Mn4Nb2O9", "space_group": "Cc", "property": "Bader charges", "method": {"name": "r²SCAN+U (U = 1.7 eV on Mn), with Bader's analysis of the density", "program": "our DFT code", "known_error": "In our tests on over 100 crystals, our DFT code's and VASP's mean charges of an element differed by 0.01 e in the median, and by about 0.3 e at most, in perchlorates, where our DFT code's match a calculation with all the electrons."}, "notes": ["Sites are numbered by element in the order of the structure's list, and are given only where an element's atoms differ by 0.05 e or more.", "A Bader charge is not an oxidation state: in a salt it's usually smaller, and in an alloy it also counts how the atoms share the space.", "Our own script averages the atoms' charges, and gives any maximum of the density on a bond between two like atoms of a non-metal or metalloid to those atoms.", "The remaining notes are on the crystal's structure and ground state.", "In our tests on oxides of divalent Mn or Ni, the gap in r²SCAN with a U was mostly too narrow, by up to 1.8 eV.", "r²SCAN+U can choose the wrong magnetic order, or give one to a crystal that really has none."], "caution": "The crystal's structure or ground state is in some doubt; see the notes after the results.", "values": {"mean_charges_e": {"Mn": 1.55, "Nb": 2.82, "O": -1.32}, "charges_of_unlike_sites_e": {"O1": -1.34, "O2": -1.34, "O3": -1.34, "O4": -1.32, "O5": -1.28, "O6": -1.28, "O7": -1.26, "O8": -1.33, "O9": -1.33}, "mean_basin_volumes_Å3": {"Mn": 10.1, "Nb": 9.2, "O": 12.9}}, "structure": {"cell": {"a": 9.953, "b": 5.321, "c": 13.235, "beta": 92.83}, "sites": [["Mn", "4a", 0, 0.0002, 0], ["Mn", "4a", 0.1691, 0.4868, 0.3365], ["Mn", "4a", 0.201, 0.5073, 0.5764], ["Mn", "4a", 0.3275, 0.0174, 0.67], ["Nb", "4a", 0.0407, 0.0185, 0.7337], ["Nb", "4a", 0.3788, 0.0084, 0.9125], ["O", "4a", 0.0568, 0.3703, 0.4692], ["O", "4a", 0.1252, 0.1445, 0.1174], ["O", "4a", 0.1711, 0.2958, 0.7067], ["O", "4a", 0.2386, 0.1169, 0.3162], ["O", "4a", 0.2967, 0.3154, 0.9425], ["O", "4a", 0.3447, 0.1897, 0.5266], ["O", "4a", 0.3983, 0.3564, 0.1518], ["O", "4a", 0.4667, 0.1923, 0.7771], ["O", "4a", 0.5022, 0.3026, 0.3607]], "relaxed_in": "r²SCAN+U (U = 1.7 eV on Mn)", "starting_structure": "a calculated one from the Materials Project"}, "ground_state": {"method": "r²SCAN+U", "program": "our DFT code", "energy_above_hull_meV_per_atom": 19, "magnetic_order": "antiferromagnetic"}, "notes_on_the_results": {"notes": ["The remaining notes are on the crystal's structure and ground state.", "The crystal lies 19 meV per atom above another structure of this formula, a measured one (COD 2002395) in space group P-3c1."]}, "run_times": {"this_property": ["Our DFT code, r²SCAN+U single point with Bader charges (30 atoms, 120 k-points, spin-polarised): 2.3 min on 16 vCPUs (AMD EPYC)."]}}